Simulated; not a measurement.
{"subject": "A step of wet etching: the Si–Ge bond of SiH₂(GeH₃)–GeH₃, attacked in water by H₂O₂, as an oxidant, with no further water molecules", "context": "The cluster is a free molecule that stands for one site of SiGe, with no lattice to hold it. The etchant is met in peroxide baths. Clusters and etchants are crossed systematically, so this needn't be a workable etch, and one step's rate isn't a film's etch rate.", "cluster_smiles": "[GeH3][SiH2:1][GeH3:2]", "etchant_smiles": "[OH:3][OH:4]", "numbered_atoms": "1 is the centre, 2 leaves it, and 3 or an atom like it attacks, and parts from 4. Protons on N, O, S and halogens are free to move, so the names are of the starting forms.", "total_charge": 0, "method": {"search": "A learned potential (OrbMol-v2), with a correction for the solvent that we fitted to DFT, searched at random for the complexes, intermediates and saddles, with protons passing directly or by way of the other molecules. It kept only paths on which the named etchant breaks the named bond, though a water may bind the centre too, and which leave the cluster's other bonds whole. So an attack by another of the molecules, on another bond or on a capping group may be faster. Most of that search ran on a quicker network that we taught to copy the potential, which then refined the lowest. A further search sought only a 1,2-shift, in which the oxidant's O binds one end of the bond, and the other end moves on to it as the oxidant splits. All structures are closed shells, so no path by way of radicals, or of the solid's own electrons and holes, was searched.", "structures_and_vibrations": "B3LYP-D4 in PySCF, in a C-PCM continuum of water with SMD's radii (but at least 2 Å for metals), then converged the lowest candidates, followed each saddle downhill to both its ends by relaxations in short steps, and gave the vibrations, by differences of its forces. Its basis is def2-SVP on H to F, and def2-TZVP on heavier atoms without the main groups' f functions, with diffuse functions on N, chalcogens and halogens. Every structure, vibration and energy here is from DFT or beyond. ", "energies": "Final energies are single points by PySCF, in the def2-TZVPD basis with density fitting, in SMD's continuum of water at 25 °C, with SMD18's radii for Br and I and at least 2 Å for each metal. Elements past Kr have def2's scalar-relativistic core potentials, and there is no other relativity, no spin–orbit coupling and no counterpoise correction. The second continuum is C-PCM, with 1.2 times the van der Waals radii (1.32 Å for H, and at least 2.4 Å for metals) and no surface tensions. The values in a vacuum are on the same structures. There most ions with two or more negative charges don't bind their last electrons, which only the basis holds in. CCSD(T) is a composite estimate of its basis limit in a vacuum, with ωB97M-V's solvation energy added: Hartree–Fock in quadruple zeta, MP2's correlation extrapolated from triple and quadruple zeta (both by PySCF), and Psi4's DLPNO-CCSD(T) less its local MP2 in triple zeta, with its normal cut-offs, but for a tight one on pairs and looser ones on triples. The bases are jun-cc-pV(n+d)Z for H, B to F and Al to Cl, cc-pwCVnZ for the d block, and aug-cc-pwCVnZ less its highest diffuse shell for the heavier p block, with core potentials from Cu on. The d block's outer cores and the heavier p block's d shells are correlated, and other cores are frozen. On 14 small reactions of ours, the local approximation was 0.014 eV (0.6% of their mean size) from canonical CCSD(T) on average, and at most 0.04 eV (3%), and bound every complex a little too weakly.", "charges_and_bond_orders": "Charges, Wiberg's bond orders (both in intrinsic atomic orbitals) and frontier levels are ωB97M-V's in SMD. Atoms are numbered by their lines in that point's own structure, and angles are in degrees.", "free_energies": "A free energy adds to each method's energy the zero-point and thermal terms of a rigid rotor and harmonic oscillator, with Grimme's free-rotor entropy for soft modes, at 1 mol/L. Each state is the lowest arrangement that was found for it, with no symmetry number or entropy of conformers, so values are for one bond. Changes of conformer and of hydrogen bonds, the moves of protons away from an intermediate's centre or within the reactants' and products' complexes, and a metal's uptake of water are all taken to be fast.", "barriers_and_rates": "The barrier is the largest rise in free energy along the path, from the separate reactants, their complex, or any intermediate that is reached before that rise's top. B3LYP-D4, with estimated thermal terms, judges which minima off the path are so reached. But where such a minimum seemed deep enough to raise the barrier, and its way in lay within about 30 kJ/mol of that top, ωB97M-V at 25 °C settles it for all methods. Every method's barrier is along the path that is lowest by ωB97M-V, which needn't be its own lowest. Rates are Eyring's, with no tunnelling or recrossing. The continuum is that of pure water at 25 °C at every temperature, which is a rough stand-in for a hot or concentrated bath, and its own entropy is counted in the energy. Bringing molecules together costs a gas's entropy here, so a barrier from the separate reactants probably grows too fast with temperature, by roughly 15 kJ/mol in 100 K, and these rates give no reliable activation energy."}, "known_errors": "These calculations missed their check against measurements, in every method. On 31 measured rates of molecules in water, ωB97M-V's barriers are 13 kJ/mol (17%) off on average, which is over a hundredfold in rate. It orders 49 of 53 clearly different pairs of molecules' rates rightly, but its differences are about as far off as the measured ones are large. Against 19 etch rates of Si, Ge and their compounds, each taken as one site's barrier, it's 27 kJ/mol (30%) off, and orders only 16 of 21 clear pairs rightly, so it doesn't predict selectivities. Its 22 activation energies are 30 kJ/mol (51%) too low on average. No molecule tested an oxidation, fluoride's attack on Si, or any bond of Si or Ge but Si–O, and nothing tested HfO₂, ZrO₂, a low-k film or any III–V compound but AlN. For bonds of Ge, ωB97M-V rightly makes SiGe slower than Si in TMAH, but with a barrier 40 kJ/mol (46%) too high. That of Ge in H₂O₂ is 57 (83%) too high, which wrongly makes it slower than Si there, though it really etches far faster. In our oxidations by peroxides, ωB97M-V is on average 14 kJ/mol (about 12% of the barrier) above CCSD(T) at 100 highest saddles whose O–O is over 1.7 Å, by up to 49, but on average level with it at 292 shorter ones. So a barrier with a long O–O is probably too high, and its choice between two mechanisms with unlike O–O lengths is unreliable. The products' complex is the lowest oxidised form that was found, which may lie further steps beyond the last saddle. In our own tests, three new searches in place of the one, with an earlier and less thorough way of following them up, moved 102 barriers by 4 kJ/mol (6%) on average, 13 of them by over 10, and by at most 26. Converging and vibrating the structures again in a triple-zeta basis on every atom moved 21 smaller cases' barriers by 1.2 kJ/mol (1.4%) on average, and by at most 4. The forces leave out the grid's response. Adding it, on a finer grid, moved 34 structures' free energies by 0.3 kJ/mol on average (0.4% of a typical barrier), and by at most 3.", "separate_reactants": {"about": "The zero of every level is the cluster alone at 1 mol/L, and the etchant together with its waters at 1 mol/L, each in the continuum.", "cluster": {"centre": "Si2", "centre's_charge": 0.28, "centre's_neighbours": [{"atoms": "Si2–Ge3", "group": "GeH₃, which leaves", "length_ang": 2.39, "bond_order": 1.0, "charge": 0.23}, {"atoms": "Si2–Ge1", "group": "GeH₃", "length_ang": 2.391, "bond_order": 1.0, "charge": 0.23, "angle_from_the_leaving_atom": 111}, {"atoms": "Si2–H7", "group": "H", "length_ang": 1.488, "bond_order": 0.96, "charge": -0.12, "angle_from_the_leaving_atom": 110}, {"atoms": "Si2–H8", "group": "H", "length_ang": 1.488, "bond_order": 0.96, "charge": -0.12, "angle_from_the_leaving_atom": 109}], "highest_filled_eV": -9.557, "lowest_empty_eV": 1.316}, "etchant_with_its_waters": {"molecules": "H₂O₂", "highest_filled_eV": -11.166}}, "mechanism": "oxidation in one step", "lowest_path_found": [{"point": "the reactants' complex", "molecules": "Ge₂SiH₈ + H₂O₂", "free_energy_at_25_C_kJ_per_mol": {"ωB97M-V": 25.3, "PBE0-D3(BJ)": 23.7, "r²SCAN-D4": 25.4, "LC-ωPBE-D3(BJ)": 26.0, "CCSD(T)": 26.1, "ωB97M-V in C-PCM": 34.4}, "energy_without_thermal_terms_by_ωB97M-V_kJ_per_mol": -14.3, "centre": "Si2", "centre's_charge": 0.28, "centre's_neighbours": [{"atoms": "Si2–Ge3", "group": "GeH₃, which leaves", "length_ang": 2.391, "bond_order": 1.0, "charge": 0.24}, {"atoms": "Si2–Ge1", "group": "GeH₃", "length_ang": 2.39, "bond_order": 1.0, "charge": 0.25, "angle_from_the_leaving_atom": 112}, {"atoms": "Si2–H9", "group": "H", "length_ang": 1.487, "bond_order": 0.96, "charge": -0.12, "angle_from_the_leaving_atom": 110}, {"atoms": "Si2–H10", "group": "H", "length_ang": 1.489, "bond_order": 0.96, "charge": -0.12, "angle_from_the_leaving_atom": 109}]}, {"point": "saddle 1", "what": "Between the two ends of its descents, Si2–O5 forms, Ge3–O5 forms, Si2–Ge3 breaks and O4–O5 breaks.", "unstable_mode_per_cm": "146i", "that_mode_mostly_changes": ["Si2–O5", "Ge3–O5"], "free_energy_at_25_C_kJ_per_mol": {"ωB97M-V": 163.6, "PBE0-D3(BJ)": 168.2, "r²SCAN-D4": 157.3, "LC-ωPBE-D3(BJ)": 179.6, "CCSD(T)": 173.7, "ωB97M-V in C-PCM": 173.5}, "energy_without_thermal_terms_by_ωB97M-V_kJ_per_mol": 117.9, "centre": "Si2", "centre's_charge": 0.41, "centre's_neighbours": [{"atoms": "Si2–Ge3", "group": "GeH₃, which leaves", "length_ang": 2.414, "bond_order": 0.93, "charge": 0.21}, {"atoms": "Si2–Ge1", "group": "GeH₃", "length_ang": 2.39, "bond_order": 0.98, "charge": 0.21, "angle_from_the_leaving_atom": 118}, {"atoms": "Si2–O5", "group": "O(O)", "length_ang": 2.138, "bond_order": 0.23, "charge": -0.54, "hydrogen_bonds_accepted": 0, "angle_from_the_leaving_atom": 77}, {"atoms": "Si2–H9", "group": "H", "length_ang": 1.488, "bond_order": 0.93, "charge": -0.15, "angle_from_the_leaving_atom": 122}, {"atoms": "Si2–H10", "group": "H", "length_ang": 1.532, "bond_order": 0.83, "charge": -0.23, "angle_from_the_leaving_atom": 94}], "other_changing_bonds": [{"atoms": "Ge3–O5", "length_ang": 2.84, "bond_order": 0.06}, {"atoms": "O4–O5", "length_ang": 1.512, "bond_order": 0.88}]}, {"point": "the products' complex", "molecules": "Ge₂SiH₈O + H₂O", "free_energy_at_25_C_kJ_per_mol": {"ωB97M-V": -409.4, "PBE0-D3(BJ)": -389.5, "r²SCAN-D4": -400.1, "LC-ωPBE-D3(BJ)": -401.8, "CCSD(T)": -415.9, "ωB97M-V in C-PCM": -402.2}, "energy_without_thermal_terms_by_ωB97M-V_kJ_per_mol": -448.1, "centre": "Si2", "centre's_charge": 0.88, "centre's_neighbours": [{"atoms": "Si2–Ge3", "group": "GeH₃(O), which leaves", "length_ang": 3.188, "bond_order": 0, "charge": 0.83}, {"atoms": "Si2–Ge1", "group": "GeH₃", "length_ang": 2.388, "bond_order": 0.97, "charge": 0.2}, {"atoms": "Si2–O5", "group": "O(Ge)", "length_ang": 1.654, "bond_order": 0.76, "charge": -0.96, "hydrogen_bonds_accepted": 1}, {"atoms": "Si2–H9", "group": "H", "length_ang": 1.489, "bond_order": 0.9, "charge": -0.18}, {"atoms": "Si2–H10", "group": "H", "length_ang": 1.489, "bond_order": 0.91, "charge": -0.17}]}], "barrier": {"at_25_C_kJ_per_mol": {"ωB97M-V": 163.6, "PBE0-D3(BJ)": 168.2, "r²SCAN-D4": 157.3, "LC-ωPBE-D3(BJ)": 179.6, "CCSD(T)": 173.7, "ωB97M-V in C-PCM": 173.5}, "range_over_the_methods_kJ_per_mol": 22.3, "that_range_as_percent_of_ωB97M-V's_barrier": 14, "by_ωB97M-V_it_runs": "from the separate reactants to saddle 1", "its_parts_by_ωB97M-V_kJ_per_mol": {"energy_in_a_vacuum": 167.7, "the_continuum": -49.8, "zero_point_energy": 5.3, "thermal_enthalpy": -0.4, "minus_T_times_entropy": 40.8}, "the_same_rise_by_the_structures'_B3LYP-D4_kJ_per_mol": 170.4}, "rates": [{"celsius": 25, "barrier_by_ωB97M-V_kJ_per_mol": 163.6, "log10_of_the_rate_per_second_with_1_mol_per_L_of_etchant": {"ωB97M-V": -15.9, "PBE0-D3(BJ)": -16.7, "r²SCAN-D4": -14.8, "LC-ωPBE-D3(BJ)": -18.7, "CCSD(T)": -17.6, "ωB97M-V in C-PCM": -17.6}, "log10_of_the_dilute_rate_constant_from_the_separate_reactants_by_ωB97M-V_L_per_mol_s": -15.9}, {"celsius": 80, "barrier_by_ωB97M-V_kJ_per_mol": 171.4, "log10_of_the_rate_per_second_with_1_mol_per_L_of_etchant": {"ωB97M-V": -12.5, "PBE0-D3(BJ)": -13.2, "r²SCAN-D4": -11.6, "LC-ωPBE-D3(BJ)": -14.9, "CCSD(T)": -14.0, "ωB97M-V in C-PCM": -13.9}}], "rival_saddles": [{"between_the_same_states_as": "saddle 1", "point": "saddle 2", "what": "Between the two ends of its descents, Si2–O5 forms, Ge3–O5 forms, Si2–Ge3 breaks, O4–O5 breaks and H15 moves from O5 to O4.", "unstable_mode_per_cm": "542i", "that_mode_mostly_changes": ["O4–O5", "Si2–O5", "Ge3–O5"], "free_energy_at_25_C_kJ_per_mol": {"ωB97M-V": 170.4, "PBE0-D3(BJ)": 141.8, "r²SCAN-D4": 98.3, "LC-ωPBE-D3(BJ)": 200.4, "CCSD(T)": 143.7, "ωB97M-V in C-PCM": 170.9}, "energy_without_thermal_terms_by_ωB97M-V_kJ_per_mol": 134.1, "centre": "Si2", "centre's_charge": 0.52, "centre's_neighbours": [{"atoms": "Si2–Ge3", "group": "GeH₃, which leaves", "length_ang": 2.547, "bond_order": 0.69, "charge": 0.29}, {"atoms": "Si2–Ge1", "group": "GeH₃", "length_ang": 2.453, "bond_order": 0.86, "charge": 0.16, "angle_from_the_leaving_atom": 89}, {"atoms": "Si2–O5", "group": "OH(O)", "length_ang": 1.972, "bond_order": 0.35, "charge": -0.45, "hydrogen_bonds_accepted": 0, "angle_from_the_leaving_atom": 70}, {"atoms": "Si2–H9", "group": "H", "length_ang": 1.484, "bond_order": 0.94, "charge": -0.14, "angle_from_the_leaving_atom": 124}, {"atoms": "Si2–H10", "group": "H", "length_ang": 1.482, "bond_order": 0.93, "charge": -0.14, "angle_from_the_leaving_atom": 118}], "other_changing_bonds": [{"atoms": "Ge3–O5", "length_ang": 2.634, "bond_order": 0.17}, {"atoms": "O4–O5", "length_ang": 1.77, "bond_order": 0.67}, {"atoms": "O4–H15", "length_ang": 2.062, "bond_order": 0}]}], "net_reaction": {"about": "That bond's reaction with the neutral reagent, between separate molecules in the continuum with no explicit water, each at 1 mol/L but for water, which is pure. The path's own products may differ from these, as by taking up water. Against eight measured equilibria, ωB97M-V's net reactions are 28 kJ/mol (109%) too favourable for the four in which HF replaces a borate's OH, and 6 (47%) off on average for the rest.", "smiles": "OO + [GeH3][SiH2][GeH3] >> O + [GeH3][O][SiH2][GeH3]", "free_energy_at_25_C_kJ_per_mol": {"ωB97M-V": -418.2, "PBE0-D3(BJ)": -396.6, "r²SCAN-D4": -407.6, "LC-ωPBE-D3(BJ)": -411.7, "CCSD(T)": -424.5, "ωB97M-V in C-PCM": -415.4}, "energy_without_thermal_terms_by_ωB97M-V_kJ_per_mol": -431.8}, "starts_in_the_search": 18829, "doubts": ["Some of these results are doubtful; see the notes after them."], "series": ["Si–GeH₃, with H or GeH₃ on the centre, in which what changes is the number of GeH₃ groups on the centre", "Si(GeH₃)–GeH₃, with H or OH on the centre, in which what changes is the number of OH groups on the centre", "Si(GeH₃)–GeH₃, with H or F on the centre, in which what changes is the number of F groups on the centre", "MH₂ with two M′H₃ groups, one of which leaves, in which what changes is the elements M and M′", "SiH₂(GeH₃)–GeH₃ with each etchant"], "structures_ang": {"the separate cluster": ["Ge -1.961 -0.333 0.190", "Si 0.163 0.576 0.803", "Ge 1.845 -0.081 -0.761", "H -2.370 0.162 -1.212", "H -1.897 -1.874 0.157", "H -3.062 0.081 1.189", "H 0.534 0.108 2.167", "H 0.075 2.062 0.844", "H 1.973 -1.617 -0.805", "H 3.225 0.506 -0.394", "H 1.476 0.410 -2.177"], "the reactants' complex": ["Ge 1.574 1.073 -1.036", "Si -0.417 -0.176 -1.466", "Ge -0.656 -2.014 0.044", "O -1.345 1.395 1.959", "O -0.097 1.187 2.639", "H 1.738 2.234 -2.039", "H 2.815 0.162 -1.138", "H 1.565 1.688 0.381", "H -1.604 0.715 -1.372", "H -0.353 -0.701 -2.858", "H -0.889 -1.521 1.488", "H 0.618 -2.884 0.039", "H -1.851 -2.906 -0.354", "H -1.654 0.484 1.800", "H 0.555 1.264 1.914"], "saddle 1": ["Ge 0.845 0.833 1.744", "Si 0.125 -0.952 0.326", "Ge -2.145 -0.916 -0.493", "O 1.637 0.803 -1.731", "O 0.241 0.355 -1.361", "H -0.345 1.392 2.561", "H 1.901 0.367 2.778", "H 1.464 2.034 0.984", "H 1.195 -1.720 -0.367", "H -0.185 -1.958 1.439", "H -2.583 0.188 -1.479", "H -3.069 -0.804 0.744", "H -2.469 -2.272 -1.167", "H 1.778 1.667 -1.282", "H 1.610 0.985 -2.695"], "the products' complex": ["Ge 1.712 0.640 1.686", "Si 0.399 -1.073 0.663", "Ge -2.004 -1.018 -1.431", "O -0.054 2.273 -1.200", "O -0.585 -0.373 -0.466", "H 0.819 1.652 2.432", "H 2.696 0.023 2.703", "H 2.531 1.414 0.631", "H 1.281 -2.087 0.021", "H -0.420 -1.782 1.684", "H -1.418 -1.967 -2.486", "H -2.636 0.240 -2.033", "H -2.913 -1.741 -0.426", "H 0.823 2.457 -0.831", "H -0.232 1.341 -0.946"], "saddle 2": ["Ge 2.364 0.885 0.214", "Si 0.321 -0.124 -0.696", "Ge -0.872 0.390 1.496", "O -2.347 -1.716 -2.035", "O -1.537 -0.784 -0.767", "H 2.261 2.427 0.289", "H 2.706 0.382 1.636", "H 3.567 0.538 -0.703", "H 0.157 0.677 -1.934", "H 0.771 -1.516 -0.939", "H -0.380 -0.779 2.366", "H -0.210 1.715 1.922", "H -2.401 0.525 1.573", "H -2.218 -2.572 -1.590", "H -2.181 -0.049 -0.833"]}, "notes_on_the_results": {"doubts": ["For saddle 2: Its closed shell is unstable: letting the spins polarise lowers PBE0's energy by 0.01 eV in a small basis, but the energies are the closed shell's.", "By PBE0-D3(BJ), r²SCAN-D4 and CCSD(T), saddle 2 is lower than saddle 1, so their own lowest path would cross that one."]}, "run_times": ["search by a learned potential (OrbMol-v2) plus a model of solvation, 3 runs (11 to 15 atoms): 15 to 1,268 s each on 16 vCPUs (AMD EPYC, Intel Xeon).", "convergence of saddles, with the descents to their ends, by B3LYP-D4 in C-PCM water, in PySCF, 3 runs (15 atoms): 481 to 1,150 s each on 4 vCPUs (AMD EPYC, Intel Xeon).", "relaxation of the lowest candidates by B3LYP-D4 in C-PCM water, in PySCF, 7 runs (3 to 15 atoms): 17 to 272 s each on 4 vCPUs (AMD EPYC, Intel Xeon).", "search by a learned potential (OrbMol-v2) plus a model of solvation, 2 runs (15 atoms): 211 to 231 s each on 32 vCPUs (AMD EPYC, Intel Xeon).", "vibrations by B3LYP-D4 in C-PCM water, in PySCF, 4 runs (15 atoms): 137 to 166 s each on 16 vCPUs (AMD EPYC, Intel Xeon).", "def2-TZVPD single points in PySCF, in four functionals in SMD water, and in ωB97M-V also in C-PCM and a vacuum, 9 runs (3 to 15 atoms): 18 to 304 s each on 4 vCPUs (AMD EPYC, Intel Xeon).", "vibrations by B3LYP-D4 in C-PCM water, in PySCF, 4 runs (3 to 12 atoms): 7 to 320 s each on 4 vCPUs (AMD EPYC).", "search by a learned potential (OrbMol-v2) plus a model of solvation, 2 runs (3 to 4 atoms): 10 to 60 s each on 4 vCPUs (AMD EPYC)."]}